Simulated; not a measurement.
{"formula": "KInCl2F2", "space_group": "P4/mmm", "property": "band gap", "method": {"name": "HSE06, without phonons or spin–orbit coupling, but for the values that name the coupling", "program": "dft"}, "structure": {"cell": {"a": 4.166, "c": 8.194}, "sites": [["K", "1a", 0, 0, 0], ["In", "1d", 0.5, 0.5, 0.5], ["Cl", "2h", 0.5, 0.5, 0.1977], ["F", "2e", 0, 0.5, 0.5]], "relaxed_in": "r²SCAN", "starting_structure": "a calculated one, made by putting other elements into a structure from the Materials Project or the Crystallography Open Database and relaxing it with the learned potential PET-OMat"}, "values": {"band_gap_eV": 4.77, "gap_type": "indirect", "valence_top_at": "A", "conduction_bottom_at": "Γ", "least_direct_gap_eV": 5.04, "least_direct_gap_at": "Γ", "band_gap_with_spin_orbit_eV": 4.77}, "ground_state": {"method": "r²SCAN", "program": "dft", "energy_above_hull_meV_per_atom": 18, "band_gap_eV": 3.99, "magnetic_order": "none"}, "notes_on_the_results": {"notes": ["Spin–orbit coupling doesn't change the gap in r²SCAN on this structure, and so is taken not to change HSE06's."], "on_the_method": {"known_error": "In our tests on ten ionic halides to which it gave 4 to 6 eV, HSE06 was 1.1 to 2.6 eV narrower than the measured band gap."}}, "run_times": {"this_property": ["HSE06 single point with band energies (6 atoms, 75 k-points, bands at 4 k-points): 9 s on 16 vCPUs (Intel Xeon).", "r²SCAN+SOC single point with band energies (6 atoms, 64 k-points, with a search for the band edges over many further k-points): 6 s on 16 vCPUs (Intel Xeon).", "Together these used 4.0 vCPU-minutes.", "Of these, the runs added for a study of the band edges with spin–orbit coupling (methods run: r²SCAN+SOC) used 96 vCPU-seconds.", "A calculation may also rest on runs that weren't added for it."]}}